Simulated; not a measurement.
{"formula": "CuZnAuF6", "space_group": "C2/c", "property": "Mössbauer parameters", "of": {"nucleus": "197Au"}, "method": {"name": "r²SCAN", "program": "dft", "known_error": "Those of linear gold(I) were 11 to 38% too small, and those of square-planar gold(III) up to 1.9 mm/s off, most of all where the measured one is near zero. These runs use the DFT code's usual PAW data, as the ground state did."}, "notes": ["The hyperfine field rests on the calculated magnetic order, leaves out its orbital and dipolar parts, which can be as large, and isn't given as a value. It has hardly been tested at this nucleus, and may be several times off.", "Spin–orbit coupling is left out, which can move the gradients at and beside Au. In our tests it moved some heavy elements' by next to nothing, and Bi's in Bi₂Se₃ by over half.", "The gradients are those of the magnetic state, whose order, uneven filling of the orbitals or slight distortion can give a site a gradient or an asymmetry that the structure's symmetry forbids.", "The line was fitted to shifts from −1.47 to +2.45 mm/s, so one outside that range may be further off.", "The remaining notes are on the crystal's structure and ground state.", "r²SCAN can choose the wrong magnetic order, or give one to a crystal that really has none."], "caution": "The crystal's structure or ground state is in some doubt; see the notes after the results.", "structure": {"cell": {"a": 5.656, "b": 8.712, "c": 9.724, "beta": 95.74}, "sites": [["Cu", "4e", 0, 0.3284, 0.25], ["Zn", "4e", 0, 0.6639, 0.25], ["Au", "4a", 0, 0, 0], ["F", "8f", 0.1078, 0.4883, 0.1415], ["F", "8f", 0.1301, 0.1796, 0.6275], ["F", "8f", 0.1527, 0.1737, 0.1471]], "relaxed_in": "r²SCAN", "starting_structure": "a calculated one from the Alexandria database"}, "values": {"sites": {"Au": {"isomer_shift_mm_per_s": null, "quadrupole_splitting_mm_per_s": -2.35, "Vzz_1e21_V_per_m2": -21.6, "asymmetry": 0.4, "Vzz_axis": "at 88° to its shortest bond (to F)", "contact_hyperfine_field_T": null}}}, "ground_state": {"method": "r²SCAN", "program": "dft", "energy_above_hull_meV_per_atom": 81, "magnetic_order": "antiferromagnetic"}, "notes_on_the_results": {"notes": ["The parameters are for atoms at rest. Velocities are for the γ ray of 77.3 keV. The splitting has the sign of eQVzz, for the ground level's tabulated quadrupole moment Q of +547 mb (Stone, IAEA, INDC(NDS)-0833, 2021).", "At Au the isomer shift comes out as −5.83 mm/s.", "At Au the calculation gives a contact hyperfine field of size 110.6 T.", "By Löwdin's projections in the DFT code, Au's d orbitals hold 9.24 electrons, and dxy + dx²−y² − (dxz + dyz)/2 − dz² is −0.59, with z along the axis of Vzz. These counts move charge from anions to cations, so they compare only between sites with like neighbours, and to about 0.03 electron. A positive imbalance makes Vzz more positive, but uneven p orbitals, which aren't counted, often outweigh it.", "The isomer shift is against a source in Pt, from the density at the nucleus by a straight line that is fitted to the measured shifts of 12 sites. It misses those by nearly a fifth of their range, so the shift isn't given as a value.", "The remaining notes are on the crystal's structure and ground state.", "The crystal's relaxation began in space group P-31c with 18 atoms in the primitive cell, and didn't keep that symmetry.", "Against the structure on which the magnetic orders were first compared, the lowest one's relaxation strains the crystal by up to 9.7% and shifts atoms by up to 0.33 Å.", "Without a U, the gap in r²SCAN of a compound with moments on an open d shell can be several times too narrow."]}, "run_times": {"this_property": ["r²SCAN single point with electric field gradients (36 atoms, 250 k-points, spin-polarised): 3.1 min on 16 vCPUs (Intel Xeon).", "r²SCAN single point (36 atoms, 250 k-points, spin-polarised): 3.6 min on 16 vCPUs (AMD EPYC).", "Together these used 1.8 vCPU-hours."]}}